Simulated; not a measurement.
{"formula": "HgV2(P2O7)2", "space_group": "P-1", "property": "a calculation that gave no result", "of": {"calculation": "magnetocrystalline anisotropy", "settings": {"functional": "r2SCAN", "self-consistent": false}}, "method": {"name": "magnetocrystalline anisotropy, for the crystal as relaxed in r²SCAN+U (U = 1 eV on V)", "program": "dft"}, "notes": ["The remaining notes are on the crystal's structure and ground state.", "In our tests on oxides, the gap in r²SCAN with a U missed measured ones by 0.5 eV on average, and was about as often too wide as too narrow.", "r²SCAN+U can choose the wrong magnetic order, or give one to a crystal that really has none."], "caution": "The crystal's structure or ground state is in some doubt; see the notes after the results.", "structure": {"cell": {"a": 4.86, "b": 6.916, "c": 8.114, "alpha": 93.03, "beta": 93.28, "gamma": 106.1}, "sites": [["Hg", "1a", 0, 0, 0], ["V", "1b", 0, 0, 0.5], ["V", "1e", 0.5, 0.5, 0], ["P", "2i", 0.0286, 0.6406, 0.7577], ["P", "2i", 0.3804, 0.7576, 0.3071], ["O", "2i", 0.1234, 0.8188, 0.6589], ["O", "2i", 0.1332, 0.3034, 0.0901], ["O", "2i", 0.1737, 0.8873, 0.3108], ["O", "2i", 0.2071, 0.5317, 0.3479], ["O", "2i", 0.2673, 0.5569, 0.8169], ["O", "2i", 0.3747, 0.1918, 0.5623], ["O", "2i", 0.4702, 0.742, 0.1293]], "relaxed_in": "r²SCAN+U (U = 1 eV on V)", "starting_structure": "a measured one from the Crystallography Open Database"}, "ground_state": {"method": "r²SCAN+U", "program": "dft", "energy_above_hull_meV_per_atom": 0, "magnetic_order": "ferromagnetic", "kind_of_order_is_decided_in_this_method": false}, "notes_on_the_results": {"notes": ["The anisotropy is not settled, since spin–orbit coupling cants the spins or mixes the levels too strongly for second variation to hold. Second variation gives K = 0.335 MJ/m³, which isn't given as a value. Spin–orbit coupling is added to the collinear state by second variation. In r²SCAN the spin moments within atomic spheres are V1 1.52, V2 1.50 μB. This calculation leaves out the U, so its moments and gap differ from the ground state's. The net spin moment gives μ₀M = 0.18 T. Without spin–orbit coupling, and on a rough k-mesh, the gap is about 0.7 eV. The finest k-mesh has 576 points, with 146 empty bands and a smearing of 0.05 eV.", "The remaining notes are on the crystal's structure and ground state.", "The magnetic order is undecided, since the lowest states are too close to rank with confidence.", "The gap depends on the order: in r²SCAN+U and on the same k-points, another state, with opposed spins and no net moment, has a gap that is 0.11 eV wider."]}, "run_times": {"this_calculation": ["r²SCAN single point with force-theorem magnetic anisotropy, 3 runs (21 atoms, spin-polarised): from 39 s (40 k-points) to 16 min (72 k-points, 576-point k-mesh for the non-self-consistent bands) on 16 vCPUs (AMD EPYC), summing to 18 min.", "pymatgen, Ewald sums of magnetic dipoles: 1 s on 4 vCPUs (Intel Xeon).", "Together these used 4.7 vCPU-hours."]}}